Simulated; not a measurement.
{"formula": "HfZrInC", "space_group": "R3m", "property": "electric field gradients and quadrupole couplings", "method": {"name": "r²SCAN", "program": "dft", "known_error": "In our tests on 74 crystals, 83 quadrupole couplings of various elements lay typically 10% from the measured ones, and within 25% four times in five, though small ones can be far off."}, "notes": ["The gradients are for atoms at rest. Vzz is the tensor's principal value of largest size. A coupling is the size of eQVzz/h, for the isotope's tabulated quadrupole moment Q (Stone, IAEA, INDC(NDS)-0833, 2021).", "Spin–orbit coupling is left out, which can move the gradients at and beside Hf and In. In our tests it moved some heavy elements' by next to nothing, and Bi's in Bi₂Se₃ by over half."], "caution": "Some of these results are doubtful; see the notes after them.", "structure": {"cell": {"a": 3.329, "c": 22.496}, "sites": [["Hf", "3a", 0, 0, 0], ["Zr", "3a", 0, 0, 0.2237], ["In", "3a", 0, 0, 0.4448], ["C", "3a", 0, 0, 0.6148]], "relaxed_in": "r²SCAN", "starting_structure": "a calculated one from the Alexandria database"}, "values": {"sites": {"Hf": {"Vzz_1e21_V_per_m2": 13.5, "asymmetry": 0.0, "isotope": "177Hf", "quadrupole_coupling_size_MHz": 1103, "highest_NQR_line_MHz": 236}, "Zr": {"Vzz_1e21_V_per_m2": 3.85, "asymmetry": 0.0, "isotope": "91Zr", "quadrupole_coupling_size_MHz": 16.4, "highest_NQR_line_MHz": 4.91}, "In": {"Vzz_1e21_V_per_m2": -26.1, "asymmetry": 0.0, "Vzz_axis": "along c", "isotope": "115In", "quadrupole_coupling_size_MHz": 487, "highest_NQR_line_MHz": 81.1}, "C": {"Vzz_1e21_V_per_m2": 0.28, "asymmetry": 0.0}}}, "ground_state": {"method": "r²SCAN", "program": "dft", "energy_above_hull_meV_per_atom": 21, "magnetic_order": "none"}, "notes_on_the_results": {"notes": ["By Löwdin's projections, In's p orbital along the axis of Vzz holds 1.06 electrons, and the two across it 0.63 each on average. These counts move charge from anions to cations, so they compare only between sites with like neighbours, and to about 0.03 electron. In our tests such counts followed large changes of a gradient, but not always those of about 10%.", "At Hf, Zr and C, a coarser mesh of k-points may change the gradient by up to a quarter, or by 0.04 × 10²¹ V/m² where it is small."]}, "run_times": {"this_property": ["r²SCAN single point with electric field gradients, 2 runs (4 atoms): 19 s (6,272 k-points) and 59 s (15,125 k-points) on 16 vCPUs (Intel Xeon).", "r²SCAN single point (4 atoms, 3,200 k-points): 93 s on 4 vCPUs (Intel Xeon).", "Together these used 27 vCPU-minutes."]}}